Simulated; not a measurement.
{"formula": "HgAu2F8", "space_group": "P4/mcc", "property": "electronic permittivity and Born charges", "method": {"name": "HSE06 perturbation theory, with the ions held, on the structure from r²SCAN", "program": "dft", "known_error": "In our tests of HSE06 on 19 crystals without moments, the electronic permittivity was typically 2% from the measured one, and at worst 35% too low."}, "notes": ["The indices and the reflectance, at normal incidence, hold well below the gap and above the vibrations, and the polarisability is by Clausius and Mossotti's relation. A single permittivity is a mean over directions, and the single index and the reflectance follow from the mean electronic permittivity. The principal indices are listed lowest first, and the birefringence is their spread.", "Tensors have x along a and y in the plane of a and b, and a Born tensor is that of the atom at its site's listed position, with a row for each direction of the field.", "The structure's stability wasn't tested in HSE06.", "The values leave out spin–orbit coupling.", "The remaining notes are on the crystal's structure and ground state.", "In our tests on compounds of Rh, Ir, Pd, Pt or Au with oxygen or a halogen, the gap in r²SCAN was typically 30 to 50% narrower than HSE06's, which may itself be too wide.", "With spin–orbit coupling a gap in r²SCAN is usually too narrow, so it needn't be nearer the real one than the gap without."], "caution": "The crystal's structure or ground state is in some doubt; see the notes after the results.", "structure": {"cell": {"a": 5.786, "c": 10.452}, "sites": [["Hg", "2a", 0, 0, 0.25], ["Au", "4e", 0, 0.5, 0], ["F", "16n", 0.152, 0.3131, 0.1286]], "relaxed_in": "r²SCAN", "starting_structure": "a measured one from the Crystallography Open Database"}, "values": {"electronic_permittivity": 2.7, "refractive_index": 1.64, "principal_refractive_indices": [1.613, 1.613, 1.7], "birefringence": 0.087, "reflectance_below_the_gap": 0.059, "electronic_polarisability_Å3_per_formula_unit": 15.1, "electronic_permittivity_tensor": [[2.6, 0, 0], [0, 2.6, 0], [0, 0, 2.89]], "born_charges_e": [{"site": "Hg", "mean": 2.98, "tensor": [[2.81, 0, 0], [0, 2.81, 0], [0, 0, 3.32]]}, {"site": "Au", "mean": 2.46, "tensor": [[1.77, -0.64, 0], [-1.26, 2.8, 0], [0, 0, 2.82]]}, {"site": "F", "mean": -0.99, "tensor": [[-0.64, 0.29, -0.23], [0.29, -1.21, 0.75], [-0.24, 0.71, -1.12]]}]}, "ground_state": {"method": "r²SCAN", "program": "dft", "energy_above_hull_meV_per_atom": 0, "magnetic_order": "none"}, "notes_on_the_results": {"notes": ["The remaining notes are on the crystal's structure and ground state.", "Learned potentials relaxed some other structures of this formula and put them higher, and DFT didn't calculate them, so one may still be lower."]}, "run_times": {"this_property": ["HSE06 single point (22 atoms, 18 k-points): 11 s on 16 vCPUs (AMD EPYC).", "HSE06 DFPT permittivity and Born charges with their ground state (22 atoms, 18 k-points, further k-points of its own for the field's response): 67 s on 32 vCPUs (Intel Xeon).", "Together these used 39 vCPU-minutes."]}}